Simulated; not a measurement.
{"formula": "Ra3Y2MoO9", "space_group": "P-3m1", "property": "refractive index and optical absorption", "method": {"name": "r²SCAN by independent particles, moved to HSE06's gap, without excitons, local fields, phonons or spin–orbit coupling", "program": "dft", "known_error": "In our tests on 54 crystals with direct gaps over 1.2 eV, it missed the refractive index measured below the gap by 3% on average, while Abbe numbers were about a quarter too high, and absorption near the edge was often only half the measured."}, "notes": ["The onsets share the error of HSE06's gap. In our tests on 25 oxides of early transition metals to which it gave 2 to 4 eV, HSE06 missed the measured gap, mostly an edge of absorption, by 0.4 eV on average, and was usually too wide.", "The remaining notes are on the crystal's structure and ground state.", "Nearly all the compounds of Ra from which the hull is built are copies of like elements' compounds, so a missing competing phase is likelier than usual.", "The gap in r²SCAN is typically 20 to 30% too narrow, by our tests."], "caution": "Some of these results are doubtful; see the notes after them.", "structure": {"cell": {"a": 6.092, "c": 7.446}, "sites": [["Ra", "1a", 0, 0, 0], ["Ra", "2d", "1/3", "2/3", 0.3229], ["Y", "2d", "1/3", "2/3", 0.8319], ["Mo", "1b", 0, 0, 0.5], ["O", "3e", 0.5, 0, 0], ["O", "6i", 0.1506, 0.8494, 0.6481]], "relaxed_in": "r²SCAN", "starting_structure": "a guess, made by putting other elements into another crystal's structure, with its cell estimated from like compounds, by learned potentials and a fit to DFT's volumes"}, "values": {"refractive_index_at_long_wavelengths": 2.12, "electronic_permittivity": 4.48, "refractive_index_at_589_nm": 2.19, "birefringence_at_long_wavelengths": 0.0, "birefringence_at_589_nm": 0.001, "abbe_number": 19, "onset_of_direct_absorption_at_1_per_μm_eV": 3.48, "onset_above_band_gap_eV": 0.24, "onset_of_direct_absorption_at_10_per_μm_eV": 3.91, "direct_absorption_at_589_nm_per_μm": 0, "efficiency_of_an_ideal_solar_cell_0.5_μm_thick_by_direct_absorption_percent": 1.2}, "ground_state": {"method": "r²SCAN", "program": "dft", "energy_above_hull_meV_per_atom": 0, "magnetic_order": "none"}, "notes_on_the_results": {"notes": ["Every transition is moved up by 0.94 eV, which makes the least direct gap 3.33 eV, as in HSE06. The band gap in HSE06 is 3.24 eV, and without phonons nothing is absorbed between the two.", "The transition across r²SCAN's least direct gap, at Γ, is weak: its Kane energy 2|p|²/m is 0.03 eV, as a mean over polarisations (0.05 across c and 0.00 along c). That is summed over the 2 transitions within about 0.03 eV of the lowest. The first transition at that point whose mean Kane energy is 1 eV or more lies 1.07 eV higher.", "The polarisations' onsets lie close together: their spread, from where one reaches 1 per μm to where all do, is 0.08 eV.", "Up to 10 eV, the mean ε₂, smoothed by 0.1 eV, has peaks of 6.6 at 5.1 eV and 7.9 at 8.5 eV.", "Spin–orbit coupling, which is left out, narrows the least direct gap by 0.09 eV, and may move the onsets by as much."]}, "run_times": {"this_property": ["HSE06 single point with band energies (15 atoms, 36 k-points, bands at 3 k-points): 36 s on 16 vCPUs (Intel Xeon).", "r²SCAN single point with independent-particle optics, 2 runs (15 atoms, 100 k-points): 28 s (1 k-point for the optics, 53 empty bands) and 19 min (80 empty bands, k·p interpolation between the k-points) on 4 vCPUs (Intel Xeon).", "Together these used 88 vCPU-minutes."]}}